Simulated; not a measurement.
{"formula": "AlN", "space_group": "P6_3mc", "property": "the volume at which its energy is least, and the bulk modulus", "method": {"name": "AFQMC on the volume, starting from the crystal as relaxed in r²SCAN", "program": "Our DFT code; VASP 6.6.1", "by_quantity": ["bulk modulus: AFQMC, under hydrostatic pressure; in a supercell of 12 atoms, carried to the infinite crystal by the RPA", "volume: AFQMC; in a supercell of 12 atoms, carried to the infinite crystal by the RPA"], "in_general": "Auxiliary-field quantum Monte Carlo (AFQMC), without a constraint, in a supercell of up to 168 electrons, carried to the infinite crystal by Hartree–Fock and the random-phase approximation (RPA). It takes three volumes, without vibrations. For twelve simple crystals its volumes lay 0.9% above the measurements in Goldzak et al. (2022) on average, and r²SCAN's 1.2%. Its bulk moduli missed by 2% (at most 8%), and r²SCAN's by 3%. Our DFT code does the random walk, with harder atomic datasets than a ground state's, at their own cutoff. VASP gives Hartree–Fock and the RPA. Our own scripts choose the supercells, extrapolate in the basis and the k-mesh, and add the parts.", "caveats": ["Our DFT code calculated the energy by auxiliary-field quantum Monte Carlo (AFQMC) at 9.41, 10.40 and 11.50 Å³ per atom, in a supercell of 12 atoms at one k-point, with a basis made from PBEsol's orbitals. VASP carried it to the infinite crystal by the random-phase approximation (RPA) on Hartree–Fock orbitals. The cell's shape changes as it does under a slight pressure in r²SCAN. At each volume, r²SCAN relaxed the atoms.", "The errors are judged from the walk's noise, and from our tests on other crystals against measurements and in larger supercells.", "Correlation in the outer cores of Al and As is left out here, and in tests with the RPA that omission enlarged three compounds' volumes by 0.7 to 2.5%."]}, "notes": ["Our DFT code calculated the energy by auxiliary-field quantum Monte Carlo (AFQMC) at 9.41, 10.40 and 11.50 Å³ per atom, in a supercell of 12 atoms at one k-point, with a basis made from PBEsol's orbitals. VASP carried it to the infinite crystal by the random-phase approximation (RPA) on Hartree–Fock orbitals. The cell's shape changes as it does under a slight pressure in r²SCAN. At each volume, r²SCAN relaxed the atoms.", "The errors are judged from the walk's noise, and from our tests on other crystals against measurements and in larger supercells. The curve's shape is r²SCAN's: the volume takes only its slope from AFQMC, and the bulk modulus its curvature too."], "values": {"volume_by_AFQMC_in_Å³_per_atom": 10.52, "correction_by_AFQMC_to_the_volume_in_%": 1.2, "bulk_modulus_by_AFQMC_in_GPa": 206}, "structure": {"cell": {"a": 3.107, "c": 4.978}, "sites": [["Al", "2b", "1/3", "2/3", 0], ["N", "2b", "1/3", "2/3", 0.3816]], "relaxed_in": "r²SCAN", "starting_structure": "a measured one from the Crystallography Open Database"}, "notes_on_the_results": {"notes": ["Volume by AFQMC: 10.52 ± 0.11 Å³ per atom, with the atoms at rest, which is 1.2% larger than r²SCAN's 10.40.", "Bulk modulus by AFQMC: 206 ± 13 GPa, at that volume. On the same path r²SCAN gives 209 GPa, at its own volume.", "From the smallest volume to the largest, AFQMC's energy changes by −39 meV per atom, and r²SCAN's by −8. Of AFQMC's, Hartree–Fock gives 15, the RPA's correlation 4 and the walk −57.", "Found in the same way, and set against r²SCAN's, the volume with Hartree–Fock alone is about 1% smaller, and with the RPA on Hartree–Fock orbitals it is about 1% smaller."], "on_the_method": {"uncertainty_of_the_calculation": {"bulk modulus": "13 GPa", "volume": "0.11 Å³ per atom"}}}, "run_times": {"this_calculation": ["Our DFT code, PBEsol ground state (4 atoms, 75 k-points): 1 s on 4 vCPUs (Intel Xeon).", "Our DFT code, r²SCAN relaxation in a fixed cell, 5 runs (4 atoms, 1,152 k-points): from 5 s to 24 s (both of those: 3 steps) on 4 vCPUs (Intel Xeon), summing to 70 s.", "Our DFT code, free-projection AFQMC energy with its PBEsol orbitals, 3 runs (12 atoms, 1 k-point, 48 correlated electrons, 156 orbitals): from 4.9 min (statistical error of 0.6 meV per atom) to 11 min (statistical error of 0.4 meV per atom) on 16 vCPUs (Intel Xeon), summing to 25 min."]}}